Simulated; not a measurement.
{"formula": "Y3AgAu", "space_group": "Cmcm", "property": "Bader charges", "method": {"name": "r²SCAN, with Bader's analysis of the density", "program": "our DFT code", "known_error": "In our tests on over 100 crystals, our DFT code's and VASP's mean charges of an element differed by 0.01 e in the median, and by about 0.3 e at most, in perchlorates, where our DFT code's match a calculation with all the electrons."}, "notes": ["Sites are numbered by element in the order of the structure's list, and are given only where an element's atoms differ by 0.05 e or more.", "A Bader charge is not an oxidation state: in a salt it's usually smaller, and in an alloy it also counts how the atoms share the space.", "Our own script averages the atoms' charges, and gives any maximum of the density on a bond between two like atoms of a non-metal or metalloid to those atoms.", "Electrons between the atoms, as in an electride, count as an atom's unless the density has a maximum there.", "The values leave out spin–orbit coupling.", "The remaining notes are on the crystal's structure and ground state.", "r²SCAN can give a metal moments that are too large, or that the real one lacks, and can choose the wrong order."], "values": {"mean_charges_e": {"Y": 1.27, "Ag": -1.53, "Au": -2.08}, "charges_of_unlike_sites_e": {"Y1": 1.07, "Y2": 1.67, "Y3": 1.07}, "mean_basin_volumes_Å3": {"Y": 20.3, "Ag": 29.9, "Au": 34.2}, "electrons_outside_the_atoms_per_formula_unit": 0.2}, "structure": {"cell": {"a": 5.104, "b": 19.49, "c": 5.105}, "sites": [["Y", "4c", 0, 0.0659, 0.25], ["Y", "4c", 0, 0.2498, 0.25], ["Y", "4c", 0, 0.4333, 0.25], ["Ag", "4c", 0, 0.8449, 0.25], ["Au", "4c", 0, 0.6579, 0.25]], "relaxed_in": "r²SCAN", "starting_structure": "a calculated one from the Alexandria database"}, "ground_state": {"method": "r²SCAN", "program": "our DFT code", "energy_above_hull_meV_per_atom": 60, "magnetic_order": "antiferromagnetic"}, "notes_on_the_results": {"notes": ["The density has maxima away from the nuclei, whose 0.20 electrons per formula unit belong to no atom."]}, "run_times": {"this_property": ["Our DFT code, r²SCAN single point with Bader charges (20 atoms, 192 k-points, spin-polarised): 87 s on 16 vCPUs (AMD EPYC)."]}}